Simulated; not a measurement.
{"formula": "RbYS2", "space_group": "R-3m", "property": "doping limits", "method": {"name": "r²SCAN+rVV10 supercells of the charged native defects, at one k-point, corrected for their size, and set against HSE06's band edges", "program": "VASP 6.6.1, with our DFT code for the band edges and the permittivity, and pydefect 0.10.1 for the correction", "known_error": "Where two crystals' limits differed by 0.75 eV or more, the one with the lower value had reached the higher measured carrier density in 26 of 26 p-type pairs, mostly against three oxides, and 36 of 47 n-type ones, and in wide gaps the limits can be too hopeful by 0.7 eV or more."}, "notes": ["The limits are from vacancies of Rb, Y and S; interstitial Rb, Y and S; the antisites S on Rb, S on Y, Rb on S, Y on S, Y on Rb and Rb on Y. Net charges are in brackets, with any spin. With its electrons paired, each is taken at its usual charges, or, if it has none, at growing charges of both signs, up to one that is too great for it, and beyond 4 only as far as its ions' full charges lead. Unpaired electrons are tried where one of those states has a level for them. A listed state needn't be the defect's stable one anywhere in the gap, and at a high charge may include carriers that the host traps beside it. The supercell has 48 atoms, and its images lie 11.4 Å apart. There, at one mean-value k-point, away from Γ, VASP relaxed 74 defect structures with PBEsol, and then, with r²SCAN+rVV10, each defect's best at each charge that it held. A relaxation stops, often at its first step in the second functional, once it is predicted to gain under 4 meV more in the first or 8 meV in the second, and that gain is counted. One that runs out of steps may have up to 50 meV left. The size correction (after Kumagai and Oba) uses a static permittivity of 7.2 to 12.4 by axis.", "A limit is the Fermi level at which the first of these native defects costs nothing, and says nothing of whether a dopant dissolves or is shallow.", "The remaining notes are on the crystal's structure and ground state.", "The gap in r²SCAN+rVV10 is typically 20 to 30% too narrow, by our tests."], "structure": {"cell": {"a": 4.046, "c": 22.828}, "sites": [["Rb", "3a", 0, 0, 0], ["Y", "3b", 0, 0, 0.5], ["S", "6c", 0, 0, 0.2313]], "relaxed_in": "r²SCAN+rVV10", "starting_structure": "a measured one from the Crystallography Open Database"}, "values": {"host_band_gap_eV": 3.27, "p_type_limit_above_valence_band_eV": -0.07, "n_type_limit_below_conduction_band_eV": -0.93, "growth_for_these_limits": "the best for each doping"}, "ground_state": {"method": "r²SCAN+rVV10", "program": "our DFT code", "energy_above_hull_meV_per_atom": 0, "magnetic_order": "none"}, "notes_on_the_results": {"notes": ["Aligned by the mean electrostatic potential, HSE06's valence-band top lies 0.37 eV below r²SCAN+rVV10's, and its conduction-band bottom 0.24 eV above r²SCAN+rVV10's, whose gap is 2.66 eV with the supercell's settings. The chemical potentials are bounded by the crystal's competing phases, calculated in our DFT code with r²SCAN+rVV10 at 0 K. Any lower form of its own formula is ignored.", "p-type limit: −0.07 eV, counted from the valence-band top into the gap, and so inside the band. Only with the Fermi level there would Y on Rb (2+) cost nothing. In a gap this wide, the error in that edge leaves it open whether p-type doping is hindered. This is in the growth that favours p-type doping most, with chemical potentials, counted from the elements at 0 K, of −1.74 eV for Rb, −6.05 eV for Y and −0.47 eV for S, in equilibrium with solid Rb₂S₃ from the Materials Project and solid Rb₂S₂ from the Materials Project.", "In that growth, with the Fermi level at the valence-band top, the formation energies, in the order in which the donors would pin it, are 0.15 eV for Y on Rb (2+), 0.25 eV for the S vacancy (2+), 1.22 eV for Rb on S (3+), 2.27 eV for interstitial Y (3+), 2.32 eV for S on Rb (3+), 2.17 eV for S on Rb (2+, spin 1/2), 6.07 eV for Y on S (5+), 5.80 eV for Y on S (4+, spin 1/2), 3.32 eV for Rb on S (2+, spin 1/2), 1.66 eV for interstitial Rb (+), 2.01 eV for the S vacancy (+, spin 1/2), 2.18 eV for S on Y (+), 4.47 eV for interstitial Y (2+, spin 1/2), 6.97 eV for Y on S (3+), 2.43 eV for S on Rb (+), 3.13 eV for Y on Rb (+, spin 1/2), 8.79 eV for Y on S (2+, spin 1/2), 6.04 eV for Rb on S (+) and 11.15 eV for Y on S (+, spin 1). Where a defect costs more at a greater charge, by these energies it never takes that charge with the Fermi level in the gap. Y on Rb (2+) has 6 S at 2.91 to 2.94 Å, where Rb had 6 S at 3.30 Å.", "n-type limit: −0.93 eV, counted from the conduction-band bottom into the gap, and so inside the band. Only with the Fermi level there would the Rb vacancy (−) cost nothing. This is in the growth that favours n-type doping most, with chemical potentials, counted from the elements at 0 K, of 0.00 eV for Rb, −0.51 eV for Y and −4.11 eV for S, in equilibrium with elemental Rb and solid YS from the Materials Project.", "In that growth, with the Fermi level at the conduction-band bottom, the formation energies, in the order in which the acceptors would pin it, are 0.93 eV for the Rb vacancy (−), 1.94 eV for Rb on Y (2−), 3.78 eV for the Y vacancy (3−), 10.33 eV for S on Y (5−), 6.33 eV for S on Rb (3−), 9.47 eV for S on Y (4−, spin 1/2), 7.26 eV for Y on S (3−), 5.29 eV for interstitial S (2−), 8.36 eV for S on Y (3−), 5.69 eV for the Y vacancy (2−, spin 1/2), 5.75 eV for S on Rb (2−, spin 1/2), 4.36 eV for Rb on Y (−, spin 1/2), 9.76 eV for S on Y (2−, spin 1/2), 5.31 eV for Y on S (−), 6.03 eV for interstitial S (−, spin 1/2), 6.05 eV for S on Rb (−) and 10.93 eV for S on Y (−). Where a defect costs more at a greater charge, by these energies it never takes that charge with the Fermi level in the gap. Around the Rb vacancy (−), its 6 nearest S (at first 3.30 Å away) move about 0.05 Å outwards.", "HSE06 often falls short in a gap this wide. DD-RSH-CAM, a hybrid whose exact exchange follows the crystal's screening in r²SCAN, puts the band edges 4.1 eV apart, by our DFT code and without spin–orbit coupling. With its edges in place of HSE06's, the same defects would give a p-type limit of 0.36 eV and an n-type limit of −0.56 eV. In our tests on four oxides and nitrides, published n-type limits lay within about 0.2 eV of DD-RSH-CAM's, and three p-type ones between the two hybrids'.", "S on Y (3+) and S on Y (2+) are left out, since each doesn't hold that charge here, and takes electrons from the valence band or from distant atoms. The S vacancy (2−), the S vacancy (−), Rb on S (−) and Y on S (2−) are left out, since each doesn't hold that charge here, and gives electrons to the conduction band or to distant atoms. Whether a defect holds a charge was tested only in PBEsol or r²SCAN, so a state that is left out might be held with the Fermi level between r²SCAN's band edge and HSE06's. Both limits lie beyond r²SCAN's own band edges, so such a state could pin the Fermi level sooner. A hole or an electron in a wide orbital that is made of a band's own states is taken to move with that band's edge from r²SCAN to HSE06. The formation energies above include that change, which is 0.24 eV for Y on Rb (+, spin 1/2). Far inside a band, a charge state that wasn't calculated can form first. So may one that the defect doesn't hold at the band's edge. Such a limit can therefore be too hopeful, by up to about 1 eV."]}, "run_times": {"this_property": ["Our DFT code, r²SCAN single point, 2 runs (4 atoms): 4 s (100 k-points) and 6 s (392 k-points) on 4 vCPUs (AMD EPYC).", "Our DFT code, r²SCAN single point with band energies, 2 runs (4 atoms, 100 k-points): 4 s (bands at 8 k-points) and 6 s (bands at 68 k-points) on 4 vCPUs (AMD EPYC).", "Our DFT code, HSE06 single point (4 atoms, 100 k-points): 10 s on 16 vCPUs (AMD EPYC).", "Our DFT code, r²SCAN single point with band energies (4 atoms, 196 k-points, bands at 4 k-points): 5 s on 4 vCPUs (AMD EPYC).", "Our DFT code, r²SCAN DFPT Γ-point phonons, permittivity and Born charges with their ground state (4 atoms, 100 k-points, further k-points of its own for the field's response): 23 s on 4 vCPUs (AMD EPYC).", "pydefect, finite-size charge corrections, 114 runs: 1 to 4 s each on 4 vCPUs (AMD EPYC), summing to 4.0 min.", "Our DFT code, r²SCAN DFPT permittivity and Born charges with their ground state (4 atoms, 100 k-points, further k-points of its own for the field's response): 15 s on 4 vCPUs (AMD EPYC).", "Our DFT code, RPA@r²SCAN dielectric matrix at one q-point with its ground state (4 atoms, 4 k-points, 968 empty bands, 150 eV screening cutoff): 8 s on 16 vCPUs (Intel Xeon).", "Our DFT code, DD-RSH-CAM single point (4 atoms, 100 k-points): 9 s on 16 vCPUs (AMD EPYC).", "Its runs, timed or not, include those on the perfect crystal, and any on an element, but not those behind its hull of competing phases."]}}